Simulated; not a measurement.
{"formula": "SrBe6ON4", "space_group": "C2/c", "property": "electric field gradients and quadrupole couplings", "method": {"name": "r²SCAN", "program": "dft", "known_error": "In our tests on 74 crystals, 83 quadrupole couplings of various elements lay typically 10% from the measured ones, and within 25% four times in five, though small ones can be far off."}, "notes": ["The gradients are for atoms at rest. Vzz is the tensor's principal value of largest size. A coupling is the size of eQVzz/h, for the isotope's tabulated quadrupole moment Q (Stone, IAEA, INDC(NDS)-0833, 2021). A site's number counts its element's sites in the structure's order.", "The remaining notes are on the crystal's structure and ground state.", "The gap in r²SCAN is typically 20 to 30% too narrow, by our tests."], "caution": "Some of these results are doubtful; see the notes after them.", "structure": {"cell": {"a": 13.894, "b": 5.752, "c": 4.979, "beta": 90.21}, "sites": [["Sr", "4e", 0, 0.2046, 0.25], ["Be", "8f", 0.1123, 0.3607, 0.7461], ["Be", "8f", 0.1963, 0.1092, 0.9369], ["Be", "8f", 0.2036, 0.3611, 0.3952], ["O", "4e", 0, 0.6586, 0.25], ["N", "8f", 0.1674, 0.3877, 0.0666], ["N", "8f", 0.1694, 0.1346, 0.5981]], "relaxed_in": "r²SCAN", "starting_structure": "a calculated one from the Open Quantum Materials Database"}, "values": {"sites": {"Sr": {"Vzz_1e21_V_per_m2": 4.89, "asymmetry": 0.84, "isotope": "87Sr", "quadrupole_coupling_size_MHz": 36.0, "highest_NQR_line_MHz": 5.65}, "Be1": {"Vzz_1e21_V_per_m2": 0.31, "asymmetry": 0.82, "isotope": "9Be", "quadrupole_coupling_size_MHz": 0.393, "highest_NQR_line_MHz": 0.217}, "Be2": {"Vzz_1e21_V_per_m2": -0.43, "asymmetry": 0.91, "isotope": "9Be", "quadrupole_coupling_size_MHz": 0.546, "highest_NQR_line_MHz": 0.308}, "Be3": {"Vzz_1e21_V_per_m2": -0.189, "asymmetry": 0.25, "isotope": "9Be", "quadrupole_coupling_size_MHz": 0.241, "highest_NQR_line_MHz": 0.122}, "O": {"Vzz_1e21_V_per_m2": 2.42, "asymmetry": 0.73, "isotope": "17O", "quadrupole_coupling_size_MHz": 1.5, "highest_NQR_line_MHz": 0.414}, "N1": {"Vzz_1e21_V_per_m2": -0.78, "asymmetry": 0.75, "Vzz_axis": "at 79° to its shortest bond (to Be)", "isotope": "14N", "quadrupole_coupling_size_MHz": 0.388, "highest_NQR_line_MHz": 0.364}, "N2": {"Vzz_1e21_V_per_m2": -0.47, "asymmetry": 0.87, "Vzz_axis": "at 16° to its shortest bond (to Be)", "isotope": "14N", "quadrupole_coupling_size_MHz": 0.232, "highest_NQR_line_MHz": 0.225}}}, "ground_state": {"method": "r²SCAN", "program": "dft", "energy_above_hull_meV_per_atom": 0, "magnetic_order": "none"}, "notes_on_the_results": {"notes": ["By Löwdin's projections, N1's p orbital along the axis of Vzz holds 1.47 electrons, and the two across it 1.43 each on average; N2's p orbital along the axis of Vzz holds 1.46 electrons, and the two across it 1.45 each on average. These counts move charge from anions to cations, so they compare only between sites with like neighbours, and to about 0.03 electron. In our tests an imbalance of under 0.2 electron followed the gradient poorly.", "Where the asymmetry is near 1, Vzz's sign and axis say little."]}, "run_times": {"this_property": ["r²SCAN single point with electric field gradients (24 atoms, 192 k-points): 6 s on 16 vCPUs (Intel Xeon).", "r²SCAN single point (24 atoms, 192 k-points): 9 s on 16 vCPUs (Intel Xeon).", "Together these used 4.0 vCPU-minutes."]}}